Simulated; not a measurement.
{"formula": "CaAgGe2", "space_group": "Pnma", "property": "plasma frequency and Fermi velocity", "method": {"name": "r²SCAN", "program": "The DFT code and BoltzTraP2 26.3.1", "known_error": "In our tests on 28 metals, its plasma frequencies missed the measured ones by 13% in the median and were mostly too high, most of all in the magnets Fe and FeSn, at 1.7 and 2.6 times the measured."}, "notes": ["BoltzTraP2 interpolated the bands from 120 irreducible k-points. The sums over the Fermi surface are at 300 K, without spin–orbit coupling. The plasma frequency is Drude's, unscreened. All electrons are taken to have one mean free path λ, which isn't calculated. Correlations that make electrons heavier are left out."], "structure": {"cell": {"a": 6.954, "b": 4.386, "c": 11.198}, "sites": [["Ca", "4c", 0.1498, 0.25, 0.143], ["Ag", "4c", 0.1502, 0.25, 0.4366], ["Ge", "4c", 0.0293, 0.25, 0.6608], ["Ge", "4c", 0.1654, 0.25, 0.8642]], "relaxed_in": "r²SCAN", "starting_structure": "a calculated one from the Alexandria database"}, "values": {"plasma_frequency_eV": 3.32, "rms_fermi_velocity_1e5_m_per_s": 5.93, "resistivity_times_mean_free_path_1e-16_ohm_m2": 28.4, "lowest_plasma_frequency_eV": 2.03, "highest_plasma_frequency_eV": 4.43, "resistivity_times_mean_free_path_along_best_axis_1e-16_ohm_m2": 16.8, "resistivity_times_mean_free_path_along_worst_axis_1e-16_ohm_m2": 61.1}, "ground_state": {"method": "r²SCAN", "program": "dft", "energy_above_hull_meV_per_atom": 34, "magnetic_order": "none"}, "notes_on_the_results": {"notes": ["The plasma frequency is 4.43 eV along b, 3.07 along a and 2.03 along c, with a root mean square of 3.32. On their own k-mesh, these sums have 0.26 states per eV and atom at the Fermi level.", "The resistivity times λ is 16.8 × 10⁻¹⁶ Ω m² along b, 33.5 along a and 61.1 along c, with a harmonic mean of 28.4."]}, "run_times": {"this_property": ["r²SCAN single point with band energies, 3 runs (16 atoms, 144 k-points): from 37 s (bands at 120 k-points) to 75 s (bands at 320 k-points) on 4 vCPUs, summing to 2.6 min.", "BoltzTraP2, band interpolation and Boltzmann transport, 2 runs (16 atoms, 6 bands): 4 s (48 irreducible k-points) and 4 s (120 irreducible k-points) on 4 vCPUs (AMD EPYC).", "Together these used 11 vCPU-minutes."]}}